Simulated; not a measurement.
{"formula": "AgInTeSe", "space_group": "Cc", "property": "point defect", "of": {"defect": "Ag on In's site"}, "method": {"name": "r²SCAN+rVV10 supercell at one k-point, searched from several starting structures in PBEsol, corrected for its size, and set against HSE06's band edges", "program": "VASP 6.6.1, with our DFT code for the band edges and the permittivity, and pydefect 0.10.1 for the correction"}, "notes": ["The remaining notes are on the crystal's structure and ground state.", "r²SCAN+rVV10 puts Cu's and Ag's filled d levels too high, so such a compound's gap is typically 0.6 to 1.1 eV too narrow, and can close.", "With spin–orbit coupling a gap in r²SCAN+rVV10 is usually too narrow, so it needn't be nearer the real one than the gap without."], "caution": "Some of these results are doubtful; see the notes after them.", "values": {"host_band_gap_eV": 0.92, "stable_charges": [0, -1, -2], "further_charges_may_be_stable": true, "transition_levels": [{"charges": "0/-1", "above_valence_band_eV": null, "below_conduction_band_eV": null}, {"charges": "-1/-2", "above_valence_band_eV": 0.85, "below_conduction_band_eV": 0.07}], "formation_energy_with_fermi_level_at_valence_band_top_eV": {"0": 1.41, "-1": 1.52, "-2": 2.38}, "formation_energy_with_fermi_level_in_mid_gap_eV": 1.06, "growth_for_these_energies": {"favours_the_defect": "most", "chemical_potentials_from_elements_at_0_K_eV": {"Ag": -0.12, "In": -1.18}, "in_equilibrium_with": ["the phases into which the crystal would decompose, in its place", "elemental Te", "solid Ag₂Te from the Materials Project", "solid AgInTe₂ from the Materials Project"]}, "opposite_growth": {"chemical_potentials_from_elements_at_0_K_eV": {"Ag": 0.0, "In": -0.81}, "in_equilibrium_with": ["the phases into which the crystal would decompose, in its place", "elemental Ag", "solid Ag₂Te from the Materials Project", "solid AgInTe₂ from the Materials Project"], "adds_to_formation_energy_eV": 0.24}, "unpaired_electrons": {"0": 2, "-1": 1, "-2": 0}}, "structure": {"cell": {"a": 8.888, "b": 8.899, "c": 7.527, "beta": 125.23}, "sites": [["Ag", "4a", 0, 0.1396, 0], ["In", "4a", 0.0198, 0.383, 0.4984], ["Te", "4a", 0.135, 0.1214, 0.7482], ["Se", "4a", 0.1362, 0.3796, 0.2495]], "relaxed_in": "r²SCAN+rVV10", "starting_structure": "a calculated one from the Open Quantum Materials Database"}, "ground_state": {"method": "r²SCAN+rVV10", "program": "our DFT code", "energy_above_hull_meV_per_atom": 7, "magnetic_order": "none"}, "notes_on_the_results": {"notes": ["Charges from +2 to −4 were calculated, in a supercell of 48 atoms whose images lie 11.7 Å apart. There, at one mean-value k-point, away from Γ, VASP relaxed 21 defect structures with PBEsol, and then, with r²SCAN+rVV10, the best at each charge that the defect held. A relaxation stops, often at its first step in the second functional, once it is predicted to gain under 4 meV more in the first or 8 meV in the second, and that gain is counted. One that runs out of steps may have up to 50 meV left. The size correction (after Kumagai and Oba) uses a static permittivity of 10.3 to 11.2 by axis, from our DFT code's perturbation theory with r²SCAN. That functional gives this crystal a direct gap of only 0.48 eV, so the permittivity is a rough one, from a coarse k-mesh that avoids the points of high symmetry.", "Aligned by the mean electrostatic potential, HSE06's valence-band top lies 0.29 eV below r²SCAN+rVV10's, and its conduction-band bottom 0.20 eV above r²SCAN+rVV10's, whose gap is 0.43 eV with the supercell's settings. These values leave out spin–orbit coupling, which narrows the ground state's gap by 0.10 eV. Unless it is said below, a deep level stays put while those edges move, so its depth changes by that edge's shift.", "At a charge of 0 the hole has a wide orbital made of the band's own states, so that hole's energy is counted from the valence-band top, and moves with it from r²SCAN to HSE06. It isn't clear whether one of its orbitals shifts with a band edge from r²SCAN to HSE06, which leaves its donor level and its acceptor level unsettled.", "At a charge of −2, it has 2 Se at 2.61 Å and 2 Te at 2.75 Å, where In had 2 Se at 2.61 Å and 2 Te at 2.79 Å. At a charge of −1, with one unpaired electron and 38% of the atoms' spin on one Te, one Ag and one Se, it has 2 Se at 2.60 Å and 2 Te at 2.76 Å, where In had 2 Se at 2.61 Å and 2 Te at 2.79 Å. At a charge of 0, with two unpaired electrons and 42% of the atoms' spin on two Te, two Se and one Ag, it has 2 Se at 2.59 Å and 2 Te at 2.75 Å, where In had 2 Se at 2.61 Å and 2 Te at 2.79 Å.", "These energies put the crystal 7 meV per atom above its competing phases of other formulas, which is within the functional's error, so it is taken as level with them, which narrows the chemical potentials' range or fixes them.", "Where Ag has a partly filled d or f shell, its levels are less sure, since r²SCAN misplaces such a shell. That near the conduction-band bottom, and at so high a charge, (−1/−2) may not lie in the gap at all, given the error of the correction for the cell's size.", "These numbers aren't settled, and are only for information. Counted from the valence-band top, the runs put the level (0/−1) at 0.11 eV.", "With the Fermi level at the valence-band top, the formation energy is 2.30 eV at a charge of +2 and 1.87 eV at +1. By these runs those charges are never stable, and in a larger cell the defect may not keep them.", "The level (−1/−2) lies inside r²SCAN's own conduction band, and would leave the gap if it moved with that edge to HSE06's. Each charge's spin was chosen at a k-point that splits degenerate levels, and in PBEsol unless another came close there, so a higher one may be the true one. Only the nearest neighbours are listed, so longer bonds may be left out."], "on_the_method": {"known_error": "This sort of defect wasn't checked systematically, but donors' levels deeper than 0.1 eV were 0.4 eV from measured ones on average, and anion vacancies' 0.6 eV; formation energies were 0.5 eV off for Schottky and Frenkel pairs, nearly all in halides, and a like calculation of neutral oxygen vacancies was 0.8 eV off."}}, "run_times": {"this_property": ["Our DFT code, r²SCAN single point, 2 runs (8 atoms): 12 s (36 k-points) and 30 s (180 k-points) on 4 vCPUs (AMD EPYC).", "Our DFT code, r²SCAN single point with band energies (8 atoms, 100 k-points, bands at 146 k-points): 18 s on 16 vCPUs (AMD EPYC).", "Our DFT code, r²SCAN single point with band energies (8 atoms, 100 k-points, bands at 5 k-points): 19 s on 4 vCPUs (AMD EPYC).", "Our DFT code, HSE06 single point with band energies (8 atoms, 75 k-points, bands at 1 k-point): 2.7 min on 16 vCPUs (AMD EPYC).", "Our DFT code, HSE06 single point (8 atoms, 75 k-points): 2.3 min on 16 vCPUs (AMD EPYC).", "Our DFT code, r²SCAN single point with band energies (8 atoms, 75 k-points, bands at 4 k-points): 14 s on 4 vCPUs (AMD EPYC).", "Our DFT code, r²SCAN DFPT permittivity and Born charges with their ground state (8 atoms, 32 k-points): 2.3 min on 16 vCPUs (AMD EPYC).", "Our DFT code, r²SCAN DFPT Γ-point phonons with their ground state (8 atoms, 32 k-points): 12 min on 16 vCPUs (AMD EPYC).", "pydefect, finite-size charge corrections, 24 runs: 2 to 3 s each on 4 vCPUs (AMD EPYC), summing to 52 s.", "Its runs, timed or not, include those on the perfect crystal, and any on an element, but not those behind its hull of competing phases."]}}